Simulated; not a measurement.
{"formula": "TlCeS2Cl", "space_group": "P2_1/m", "property": "refractive index and optical absorption", "method": {"name": "r²SCAN+rVV10 by independent particles, moved to HSE06's gap, without excitons, local fields, phonons or spin–orbit coupling", "program": "dft", "known_error": "In our tests on 54 crystals with direct gaps over 1.2 eV, it missed the refractive index measured below the gap by 3% on average, while Abbe numbers were about a quarter too high, and absorption near the edge was often only half the measured."}, "notes": ["If p, d or f levels of Tl form a band edge, spin–orbit coupling mixes them, which can brighten a weak or forbidden transition, though not one that parity forbids, and can shrink the spread between polarisations. r²SCAN+rVV10 misplaces the f levels of Ce, so the transitions from or to them are unreliable.", "The onsets share the error of HSE06's gap. In our three tests on gaps that end in an empty f level, HSE06 without spin–orbit coupling lay 0 to 1.1 eV above the measured optical gap.", "In our tests on five halides of Tl or Pb, HSE06's gap with the coupling was 0.4 to 1.0 eV narrower than the measured one.", "Coordinates of k are in the reciprocal axes of the conventional cell.", "The remaining notes are on the crystal's structure and ground state.", "Without spin–orbit coupling, a narrow gap in r²SCAN+rVV10 of a compound of Sb, Te, Hg or Tl can be too wide as well as too narrow."], "caution": "Some of these results are doubtful; see the notes after them.", "values": {"refractive_index_at_long_wavelengths": 2.5, "electronic_permittivity": 6.23, "refractive_index_at_589_nm": 3.02, "refractive_index_at_589_nm_by_polarisation": {"at 3° from c": 2.73, "nearly perpendicular to the bc plane": 3.06, "along b": 3.26}, "birefringence_at_long_wavelengths": 0.278, "birefringence_at_589_nm": 0.527, "abbe_number": null, "onset_of_direct_absorption_at_1_per_μm_eV": 2.08, "onset_above_band_gap_eV": 0.37, "onset_of_direct_absorption_at_10_per_μm_eV": 2.43, "direct_absorption_at_589_nm_per_μm": 1.6, "efficiency_of_an_ideal_solar_cell_0.5_μm_thick_by_direct_absorption_percent": 17.0}, "structure": {"cell": {"a": 8.36, "b": 4.063, "c": 8.826, "beta": 103.42}, "sites": [["Tl", "2e", 0.1822, 0.25, 0.2459], ["Ce", "2e", 0.6806, 0.25, 0.1642], ["S", "2e", 0.1247, 0.25, 0.875], ["S", "2e", 0.5451, 0.25, 0.8441], ["Cl", "2e", 0.7773, 0.25, 0.4679]], "relaxed_in": "r²SCAN+rVV10", "starting_structure": "a calculated one from the Alexandria database"}, "ground_state": {"method": "r²SCAN+rVV10", "program": "dft", "energy_above_hull_meV_per_atom": 107, "magnetic_order": "none"}, "notes_on_the_results": {"notes": ["Every transition is moved up by 0.98 eV, which makes the least direct gap 1.97 eV, as in HSE06. The band gap in HSE06 is 1.70 eV, and without phonons nothing is absorbed between the two.", "The transition across r²SCAN+rVV10's least direct gap, at the zone-boundary point k = (0.5, 0, −0.5), is forbidden or nearly so: its Kane energy 2|p|²/m is under 0.01 eV. No transition at that point up to 3.0 eV higher has a mean Kane energy of 1 eV.", "Some polarisation reaches 1 per μm at 2.03 eV, and at 2.16 eV all of them do, a spread of 0.13 eV. The first polarisation lies at 3° from a and the last nearly perpendicular to the ab plane, 83° apart.", "Up to 9 eV, the mean ε₂, smoothed by 0.1 eV, has peaks of 6.7 at 3.1 eV and 6.9 at 6.1 eV.", "Light of 589 nm lies above the direct gap, so the index there is the real part of a complex one, which we haven't tested and which can change fast with the wavelength. The mean index rises by 0.3241 from 656 to 486 nm, for an Abbe number of 6.3, which doesn't count, since the crystal absorbs at or near those wavelengths.", "Sunlight (AM1.5G) offers 22.4 mA/cm² above the band gap of 1.70 eV, of which a film 500 nm thick on a mirror, with no reflection at its front, absorbs 13.2 by direct transitions. With only the radiative loss of a perfect absorber with that gap, a film's efficiency would be 17.0%.", "Spin–orbit coupling, which is left out, narrows the least direct gap by 0.15 eV, and may move the onsets by as much."]}, "run_times": {"this_property": ["HSE06 single point with band energies (10 atoms, 48 k-points, bands at 4 k-points): 2.6 min on 16 vCPUs (Intel Xeon).", "r²SCAN+rVV10 single point with independent-particle optics (10 atoms, 120 k-points, 120 bands, k·p interpolation between the k-points): 1.9 min on 4 vCPUs (Intel Xeon).", "r²SCAN+rVV10 single point with independent-particle optics (10 atoms, 120 k-points, 1 k-point for the optics, 41 empty bands): 75 s on 4 vCPUs (Intel Xeon).", "Together these used 54 vCPU-minutes."]}}